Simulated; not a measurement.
{"title": "an adsorbed W atom taking F from the terrace, and leaving as WF, on W(110) with 1 F on the cell's terrace", "sort": "a metal adatom's uptake of a ligand, and its desorption", "process": "chemical etching, by neutral molecules or atoms in a vacuum, with no ions, light or solvent", "equation": "*W + *F → WF(g)", "notation": "A star marks an atom or group that is bound to the metal, and (g) one molecule in the gas. The adatom is written with every ligand that touches it, whether or not that also touches the terrace.", "surface": "W(110), with one W adatom as *W, and 1 further F on the terrace in each cell (0.9 per nm²). A learned potential relaxed 240 arrangements, and DFT 3 of the lowest that have just those ligands on the adatom, a further F near it and a whole terrace. The lowest that kept those ligands and the terrace in DFT is used, and another form may be lower.", "series": [{"series": "A metal's adatom takes a ligand from the terrace and desorbs (the element that it takes: F; the atoms of that element that it already has: 0; its other ligands, which are O atoms: 0; the atoms of that element on the cell's terrace: 1)", "what_changes": "the metal and its face", "here": "W on W(110)"}, {"series": "A metal's adatom takes a ligand from the terrace and desorbs (the metal and its face: W on W(110); the atoms of that element that it already has: 0; its other ligands, which are O atoms: 0; the atoms of that element on the cell's terrace: 1)", "what_changes": "the element that it takes", "here": "F"}, {"series": "A metal's adatom takes a ligand from the terrace and desorbs (the metal and its face: W on W(110); the element that it takes: F; its other ligands, which are O atoms: 0; the atoms of that element on the cell's terrace: 1)", "what_changes": "the atoms of that element that it already has", "here": 0}, {"series": "A metal's adatom takes a ligand from the terrace and desorbs (the metal and its face: W on W(110); the element that it takes: F; the atoms of that element that it already has: 0; the atoms of that element on the cell's terrace: 1)", "what_changes": "its other ligands, which are O atoms", "here": 0}], "method": {"slab": "The slab was cut from the bulk crystal, with 4 atomic layers. The lowest 2 are held at the bulk's places. For this record DFT relaxed all but the 32 held atoms of the slab's 66 (W₆₅F), in a periodic cell of 10.95 by 10.95 Å at 109° (1.13 nm²) that is 22.5 Å high.", "dft": "Plane-wave PAW DFT, with a cutoff of 570 eV (around which the plane waves fade out), a 3×3 mesh of k-points centred on Γ, Gaussian smearing of 0.2 eV and a dipole correction. Each gas is one molecule in a box, at the same cutoff. Structures were converged on r²SCAN+rVV10's own forces, to 0.03 eV/Å unless a doubt says otherwise, by our optimiser, in which a learned potential only chooses the next point. Each energy is then a single point with a search for lower electronic states, magnetic ones included. The values in rev-vdW-DF2 and RPBE are such single points on r²SCAN+rVV10's structures, and not those methods' own minima or saddles. RPBE has no dispersion term, so can put a state that dispersion binds, as it does a large adsorbed molecule, far too high.", "search": "Paths were searched with the potential PET-MAD (PET-MAD-S 1.6, learned from r²SCAN without spin), with D3(BJ) added. From 2 choices of reacting atoms it relaxed 98 poses with the bonds half made, tried to climb from 5 of them to saddles, and drove the bonds from 10 other starts, and found 14 paths, repeats included. The choices were of these sorts: with F pulled along the terrace; with F pulled off the terrace. 4 of the lowest paths were then tried in DFT. The record gives the lowest, preferring those without side reactions. Each saddle has a negative curvature in DFT, and was followed down on both sides. A lower path, or another reaction altogether, may exist. Beside those counts, a second search from 24 new starts, with another learned potential, offered DFT one further path. The path leaves out a move of over 1 Å on the terrace. So a learned potential tried 249 hops, turns and uptakes, in search of a whole route, with any minima that the terrace's symmetry or an exchange of like atoms relates taken as one. DFT sized 1 route, by a few steps of relaxation at new minima, and across the proposed modes of new saddles.", "zero_point_terms": "They are harmonic, from the vibrations of 8 atoms at and around the reacting bonds, with all the others held.", "warnings": "The optimiser's points go through the program's interface for dynamics, which can warn of a trajectory's energy whenever the search jumps to an unrelated structure. A real change of electronic state at a given structure shows against its single point, and is then listed as a doubt."}, "known_errors": ["This sort of step hasn't been checked against measurements. In a related check of 14 measured bonds of H, O, Cl and I atoms to metals, r²SCAN+rVV10 overbound by a mean 12% (28% in the four with a halogen), where RPBE erred by 5%.", "In 25 such steps whose site and path were searched again, from other seeds and harder, the barrier moved by a mean 0.09 eV (16%). It fell by 0.1 to 0.2 eV in four, and rose by 0.1 to 0.5 eV in six. ", "Energies are electronic ones, extrapolated to no smearing, with no zero-point, thermal or entropy terms and no spin–orbit coupling. They hold for this slab and coverage, and the slab's size wasn't varied for this case.", "The adatom stands for one that a step edge, an ion or earlier etching has supplied, and the cost of making it isn't included. Real metals often etch through a thicker reacted layer, or as dimers and trimers, which weren't calculated."], "doubts": ["The leaving molecule has an open shell, for which semilocal DFT without spin–orbit coupling is less sure. That bears only on the energies to the gas.", "Some of these results are doubtful; see the notes after them."], "reacting_bonds": {"mechanism_searched": "The adatom binds one more F, which may also stay bound to the terrace. The path ends at the adsorbed WF, if that has a minimum, and the desorption is then given only as an energy.", "bonds_to_form": ["W65–F66"], "bonds_free_to_break_or_stay": ["W60–F66", "W57–F66"]}, "outcome": "One saddle was found on the path. The step's largest rise is from the surface before the step to the products apart. The barrier's saddle is that of the approach across the terrace, with the new bond's atoms still 3.2 Å apart. The barrier counts from before a move of 2.4 Å to the path's start, whose own saddle wasn't located. At the path's end the new ligand is on 1 terrace atom.", "values": [{"quantity": "barrier", "definition": "The energy of the saddle less that of the surface before the step. The path itself starts 0.16 eV above the latter, and no saddle between those two was converged.", "eV": {"r²SCAN+rVV10": 0.4, "rev-vdW-DF2": 0.33, "RPBE": 0.24}, "agreement": "The slab's 2 methods with dispersion span 0.07 eV, or 18% of r²SCAN+rVV10's value.", "zero_point_term_to_add_eV": {"r²SCAN+rVV10": -0.01}}, {"quantity": "reverse barrier", "definition": "The energy of the saddle less that of the path's end.", "eV": {"r²SCAN+rVV10": 0.31, "rev-vdW-DF2": 0.24, "RPBE": 0.23}, "agreement": "The slab's 2 methods with dispersion span 0.07 eV, or 23% of r²SCAN+rVV10's value.", "zero_point_term_to_add_eV": {"r²SCAN+rVV10": 0.0}}, {"quantity": "largest rise", "definition": "Each method's own largest rise from one state to a later one, between the reactants and the products, among the states that it calculated. In r²SCAN+rVV10 it's from the surface before the step to the products apart.", "eV": {"r²SCAN+rVV10": 6.56, "rev-vdW-DF2": 6.83, "RPBE": 5.63}, "agreement": "The slab's 2 methods with dispersion span 0.27 eV, or 4% of r²SCAN+rVV10's value.", "zero_point_term_to_add_eV": {"r²SCAN+rVV10": -0.04}}, {"quantity": "reaction energy", "definition": "The energy of the products apart less that of the surface before the step. It's negative where the step releases energy. The surface after was relaxed from this path's end, and may not be in its lowest form.", "eV": {"r²SCAN+rVV10": 6.56, "rev-vdW-DF2": 6.83, "RPBE": 5.63}, "agreement": "The slab's 2 methods with dispersion agree on the sign, and span 0.27 eV, or 4% of r²SCAN+rVV10's value. RPBE, without dispersion, has the same sign as r²SCAN+rVV10.", "zero_point_term_to_add_eV": {"r²SCAN+rVV10": -0.04}}, {"quantity": "reaction energy before anything leaves", "definition": "The energy of the path's end less that of the surface before the step. The path's end may not be the adsorbed product's lowest form.", "eV": {"r²SCAN+rVV10": 0.09, "rev-vdW-DF2": 0.09, "RPBE": 0.02}, "agreement": "The slab's 2 methods with dispersion agree on the sign, and span 0.00 eV.", "zero_point_term_to_add_eV": {"r²SCAN+rVV10": -0.01}}, {"quantity": "desorption energy of what leaves", "definition": "The energy of the products apart less that of the path's end. It includes the surface's relaxation afterwards, and no barrier to it was searched for. The path's end may not be the adsorbed product's lowest form.", "eV": {"r²SCAN+rVV10": 6.47, "rev-vdW-DF2": 6.74, "RPBE": 5.62}, "agreement": "The slab's 2 methods with dispersion agree on the sign, and span 0.27 eV, or 4% of r²SCAN+rVV10's value. RPBE, without dispersion, has the same sign as r²SCAN+rVV10.", "zero_point_term_to_add_eV": {"r²SCAN+rVV10": -0.03}}, {"quantity": "reaction energy to the lowest adsorbed product found", "definition": "The energy of the lowest adsorbed product of a separate search, to which no path was calculated, less that of the surface before the step. In it the adatom is on 4 terrace atoms, and has F at 1.88 Å (clear of the terrace).", "eV": {"r²SCAN+rVV10": -0.67, "rev-vdW-DF2": -0.63, "RPBE": -0.89}, "agreement": "The slab's 2 methods with dispersion agree on the sign, and span 0.04 eV, or 6% of r²SCAN+rVV10's value. RPBE, without dispersion, has the same sign as r²SCAN+rVV10."}, {"quantity": "desorption energy from the lowest adsorbed product found", "definition": "The energy of the products apart less that of this adsorbed product. No barrier to it was searched for.", "eV": {"r²SCAN+rVV10": 7.23, "rev-vdW-DF2": 7.46, "RPBE": 6.53}, "agreement": "The slab's 2 methods with dispersion agree on the sign, and span 0.23 eV, or 3% of r²SCAN+rVV10's value. RPBE, without dispersion, has the same sign as r²SCAN+rVV10."}], "rate_constants": {"about": "log₁₀ of rates in s⁻¹ over one saddle at one site, by harmonic transition-state theory. Each takes its method's energies, and r²SCAN+rVV10's quantum vibrations of the atoms that the zero-point terms cover, with those under 50 cm⁻¹ raised to that. The spread is that of the methods with dispersion. It isn't the whole error, since tunnelling, other paths, anharmonic motion and the other atoms' entropy are left out. None is given where a barrier is too low for the theory, or from a molecule that the method binds by under 3kT. They haven't been checked against measurements, and aren't rates of growth or etching.", "tables": [{"of": "From the surface before the step over the saddle. The products lie above this saddle, so the whole step can be far slower.", "rates": [{"celsius": 25, "log10_per_second": {"r²SCAN+rVV10": 6.1, "rev-vdW-DF2": 7.3, "RPBE": 8.8}, "spread_in_decades": 1.2}, {"celsius": 250, "log10_per_second": {"r²SCAN+rVV10": 9.0, "rev-vdW-DF2": 9.7, "RPBE": 10.5}, "spread_in_decades": 0.7}, {"celsius": 600, "log10_per_second": {"r²SCAN+rVV10": 10.6, "rev-vdW-DF2": 11.0, "RPBE": 11.5}, "spread_in_decades": 0.4}]}, {"of": "Backwards from the path's end over the saddle.", "rates": [{"celsius": 25, "log10_per_second": {"r²SCAN+rVV10": 7.2, "rev-vdW-DF2": 8.4, "RPBE": 8.6}, "spread_in_decades": 1.2}, {"celsius": 250, "log10_per_second": {"r²SCAN+rVV10": 9.4, "rev-vdW-DF2": 10.1, "RPBE": 10.2}, "spread_in_decades": 0.7}, {"celsius": 600, "log10_per_second": {"r²SCAN+rVV10": 10.6, "rev-vdW-DF2": 11.0, "RPBE": 11.1}, "spread_in_decades": 0.4}]}]}, "states": {"about": "All of these are r²SCAN+rVV10's, unless a key names another method. An atom's number is its place in the cell, and a bonded neighbour is any atom within about 1.3 times the sum of the covalent radii, which at a saddle can be a mere contact. Energies count from the surface before the step, with any arriving gas far away. An imaginary wavenumber is from DFT's curvature along a direction that the optimiser's model gave, so its size is a lower limit. Atoms' moments are Hirshfeld's. Where a molecule has no bound empty level, its LUMO is a state of its box. A d band's centre is taken from 10 eV below the Fermi level to 5 eV above. The dipole is the whole cell's, and is positive where its positive end is on top.", "in_order": [{"state": "the surface before the step", "is": "a minimum", "energy_eV": 0.0, "lengths_Å": {"W65–F66": 4.14, "W60–F66": 2.13, "W57–F66": 2.12}, "bonded_neighbours_Å": {"W57": "F66 2.12, 10 W at 2.70 to 3.22", "W60": "F66 2.13, 10 W at 2.71 to 3.25", "W65": "W64 2.44, W49 2.45, W52 2.72, W61 2.84", "F66": "W57 2.12, W60 2.13"}, "bader_charges_e": {"W57": 0.23, "W60": 0.22, "W65": -0.2, "F66": -0.74}, "work_function_eV": 4.47, "d_band_centres_from_the_fermi_level_eV": {"W57": -0.25, "W60": -0.25, "W65": 0.1}, "dipole_e_Å": 0.37}, {"state": "the path's start", "is": "a minimum", "energy_eV": 0.16, "lengths_Å": {"W65–F66": 3.91, "W60–F66": 3.82, "W57–F66": 2.3}, "other_bonds_since_the_reactants": "W61–F66 and W62–F66 formed"}, {"state": "the saddle", "is": "a saddle", "energy_eV": 0.4, "lengths_Å": {"W65–F66": 3.2, "W60–F66": 3.83, "W57–F66": 3.02}, "angles_deg": {"W60–F66–W65": 78, "W57–F66–W65": 118}, "imaginary_wavenumber_per_cm": 63, "bonded_neighbours_Å": {"W57": "10 W at 2.67 to 3.18", "W60": "10 W at 2.66 to 3.19", "W65": "W49 2.46, W64 2.46, W52 2.60, W61 2.95", "F66": "W61 1.96"}, "bader_charges_e": {"W57": -0.02, "W60": -0.07, "W65": -0.12, "F66": -0.72}, "work_function_eV": 4.58, "dipole_e_Å": 0.3, "other_bonds_since_the_reactants": "W61–F66 formed"}, {"state": "the path's end", "is": "a minimum", "energy_eV": 0.09, "lengths_Å": {"W65–F66": 1.99, "W60–F66": 4.04, "W57–F66": 3.83}, "bonded_neighbours_Å": {"W57": "10 W at 2.67 to 3.18", "W60": "10 W at 2.66 to 3.18", "W65": "F66 1.99, W64 2.46, W49 2.46, W61 2.72, W52 2.93", "F66": "W65 1.99, W61 2.36"}, "bader_charges_e": {"W57": -0.05, "W60": -0.06, "W65": 0.26, "F66": -0.72}, "moments_muB": {"cell": 0.67, "W57": 0.0, "W60": 0.0, "W65": 0.53, "F66": 0.05}, "work_function_eV": 4.69, "dipole_e_Å": 0.24, "other_bonds_since_the_reactants": "W61–F66 formed"}, {"state": "the surface after the step", "is": "a minimum", "bonded_neighbours_Å": {"W57": "10 W at 2.68 to 3.16", "W60": "10 W at 2.68 to 3.16"}, "bader_charges_e": {"W57": -0.06, "W60": -0.06}, "work_function_eV": 4.99, "dipole_e_Å": 0.06}, {"state": "the leaving gas", "is": "a molecule of WF", "lengths_Å": {"W65–F66": 1.88}, "bonded_neighbours_Å": {"W65": "F66 1.88", "F66": "W65 1.88"}, "bader_charges_e": {"W65": 0.68, "F66": -0.68}, "moments_muB": {"molecule": 5.0, "W65": 4.87, "F66": 0.13}, "homo_lumo_gap_eV": {"r²SCAN+rVV10": 2.0}}]}, "structures": {"about": "Positions in Å of the reacting groups and the atoms that hold them, with the vacuum along +z. The minima and saddles are r²SCAN+rVV10's. The slab is periodic in its plane, so two bonded atoms may be printed a cell apart.", "the path's start": "W49 3.66 5.20 12.65; W52 4.53 2.60 12.75; W57 -1.84 5.17 12.68; W60 -0.94 2.57 12.64; W61 1.00 5.10 12.75; W62 -0.01 7.76 12.68; W64 1.80 2.56 12.65; W65 2.87 3.77 14.48; F66 -0.31 6.01 14.18", "the saddle": "W49 3.66 5.19 12.64; W52 4.55 2.59 12.76; W57 -1.84 5.17 12.64; W60 -0.94 2.58 12.63; W61 0.94 5.14 12.86; W62 -0.01 7.76 12.63; W64 1.80 2.56 12.64; W65 2.96 3.72 14.48; F66 0.34 5.55 14.68", "the path's end": "W49 3.68 5.19 12.64; W52 4.55 2.59 12.74; W57 -1.83 5.16 12.64; W60 -0.94 2.58 12.64; W61 0.91 5.17 12.77; W62 0.00 7.75 12.64; W64 1.81 2.55 12.64; W65 2.63 3.95 14.49; F66 1.09 5.04 15.12"}, "notes_on_the_results": {"doubts": ["The single point of the path's end has a force of 0.48 eV/Å, where the run that made its structure had 0.03. That run had no spin, and the single point has moments."]}, "run_times": ["search for an adatom's site with the learned potential PET-MAD and D3(BJ), 2 runs (66 atoms): 199 to 408 s each on 16 vCPUs (AMD EPYC, Intel Xeon).", "r²SCAN+rVV10 relaxation, with the learned potential PET-MAD choosing the steps, 6 runs (64 to 66 atoms): 207 to 426 s each on 16 vCPUs (AMD EPYC, Intel Xeon).", "r²SCAN+rVV10 single point, with a search for lower electronic states, 9 runs (64 to 66 atoms): 309 to 1,319 s each on 16 vCPUs (AMD EPYC, Intel Xeon).", "r²SCAN+rVV10 relaxations of a molecule in the DFT code, from several shapes and spins (2 atoms): 1,197 s on 8 vCPUs (AMD EPYC).", "search for the step's paths with the learned potential PET-MAD and D3(BJ) (66 atoms): 209 s on 16 vCPUs (Intel Xeon).", "starts for a second search with the learned potential PET-MAD and D3(BJ) (66 atoms): 206 s on 8 vCPUs (Intel Xeon).", "searches for saddles and their ends with a learned potential, and not DFT, 6 runs (66 atoms): 21 to 62 s each on one shared H100.", "single points on a second search's paths with the learned potential PET-MAD and D3(BJ) (66 atoms): 23 s on 4 vCPUs (Intel Xeon).", "r²SCAN+rVV10 search for saddles and their ends in the DFT code, with the learned potential PET-MAD choosing the steps (66 atoms): 4,782 s on 16 vCPUs (Intel Xeon).", "r²SCAN+rVV10 relaxation of a molecule in the DFT code, with the learned potential PET-MAD choosing the steps, 2 runs (2 atoms): 64 to 67 s each on 8 vCPUs (Intel Xeon).", "r²SCAN+rVV10 single point of a molecule in the DFT code, with a search for lower electronic states, 2 runs (2 atoms): 57 s each on 8 vCPUs (AMD EPYC).", "rev-vdW-DF2 single point of a molecule in the DFT code, with a search for lower electronic states (2 atoms): 29 s on 8 vCPUs (AMD EPYC).", "RPBE single point of a molecule in the DFT code, with a search for lower electronic states (2 atoms): 15 s on 8 vCPUs (AMD EPYC).", "rev-vdW-DF2 single point, with a search for lower electronic states, 2 runs (66 atoms): 262 to 654 s each on 16 vCPUs (AMD EPYC, Intel Xeon).", "RPBE single point, with a search for lower electronic states, 2 runs (66 atoms): 247 to 279 s each on 16 vCPUs (AMD EPYC).", "rev-vdW-DF2 single points on 3 structures in the DFT code, with a search for lower electronic states (66 atoms): 779 s on 16 vCPUs (AMD EPYC).", "RPBE single points on 3 structures in the DFT code, with a search for lower electronic states (66 atoms): 965 s on 16 vCPUs (AMD EPYC).", "r²SCAN+rVV10 force constants by finite differences in the DFT code, 4 runs (64 to 66 atoms): 762 to 2,629 s each on 16 vCPUs (AMD EPYC).", "r²SCAN+rVV10 force constants by finite differences in the DFT code (2 atoms): 127 s on 8 vCPUs (Intel Xeon).", "relaxations with a learned potential, and not DFT (66 atoms): 1 s on one shared H100.", "r²SCAN+rVV10 rough relaxation of a proposed saddle across its mode in the DFT code, with the learned potential PET-MAD choosing the steps, 2 runs (66 atoms): 130 to 163 s each on 16 vCPUs (AMD EPYC 9755, Intel Xeon 6975P-C).", "r²SCAN+rVV10 rough relaxation of a proposed minimum in the DFT code, with the learned potential PET-MAD choosing the steps (66 atoms): 278 s on 16 vCPUs (AMD EPYC 9755)."]}